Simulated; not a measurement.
{"formula": "NbW4Ir5", "space_group": "P4/mmm", "property": "electric field gradients and quadrupole couplings", "method": {"name": "r²SCAN", "program": "dft", "known_error": "In our tests on 74 crystals, 83 quadrupole couplings of various elements lay typically 10% from the measured ones, and within 25% four times in five, though small ones can be far off."}, "notes": ["Spin–orbit coupling is left out, which can move the gradients at and beside W and Ir. In our tests it moved some heavy elements' by next to nothing, and Bi's in Bi₂Se₃ by over half."], "caution": "Some of these results are doubtful; see the notes after them.", "values": {"sites": null}, "structure": {"cell": {"a": 2.776, "c": 19.559}, "sites": [["Nb", "1a", 0, 0, 0], ["W", "2g", 0, 0, 0.2009], ["W", "2g", 0, 0, 0.4004], ["Ir", "1d", 0.5, 0.5, 0.5], ["Ir", "2h", 0.5, 0.5, 0.1049], ["Ir", "2h", 0.5, 0.5, 0.3019]], "relaxed_in": "r²SCAN", "starting_structure": "a calculated one from the Alexandria database"}, "ground_state": {"method": "r²SCAN", "program": "dft", "energy_above_hull_meV_per_atom": 43, "magnetic_order": "none"}, "notes_on_the_results": {"notes": ["The gradients are for atoms at rest. Vzz is the tensor's principal value of largest size, in 10²¹ V/m², and η its asymmetry. C_Q is the size of eQVzz/h, for ¹⁹¹Ir, which has spin 3/2 and Q = +816 mb (Stone, IAEA, INDC(NDS)-0833, 2021). A site's number counts its element's sites in the structure's order. None is given as a value, since a gradient at Ir didn't settle.", "At Ir1, Vzz = −4.26 along c and η = 0, so ¹⁹¹Ir has C_Q = 84.0 MHz and its NQR line at 42.0 MHz. A coarser mesh of k-points changes it by 7%.", "The gradient at Ir2 didn't settle, since its Vzz of about +0.09 changes by 0.32 on a coarser mesh of k-points.", "At Ir3, Vzz = −3.57 along c and η = 0, so ¹⁹¹Ir has C_Q = 70.5 MHz and its NQR line at 35.2 MHz. A coarser mesh of k-points changes it by 7%.", "By Löwdin's projections, Ir1's d orbitals hold 7.87 electrons, and dxy + dx²−y² − (dxz + dyz)/2 − dz² is +0.02, with z along the axis of Vzz; Ir3's d orbitals hold 7.88 electrons, and dxy + dx²−y² − (dxz + dyz)/2 − dz² is +0.02, with z along the axis of Vzz. These counts move charge from anions to cations, so they compare only between sites with like neighbours, and to about 0.03 electron. A positive imbalance makes Vzz more positive, but uneven p orbitals, which aren't counted, often outweigh it.", "Vzz at other sites: Nb −2.42, W1 +5.08, W2 +6.41.", "At another element's site that isn't called unsure, a coarser mesh of k-points may change the gradient by up to a quarter, or by 0.04 × 10²¹ V/m² where it is small."]}, "run_times": {"this_property": ["r²SCAN single point with electric field gradients (10 atoms, 2,646 k-points, 800 eV cutoff): 85 s on 16 vCPUs (AMD EPYC).", "r²SCAN single point with electric field gradients (10 atoms, 1,296 k-points, 800 eV cutoff): 3.6 min on 4 vCPUs (Intel Xeon).", "r²SCAN single point (10 atoms, 676 k-points): 26 s on 4 vCPUs (Intel Xeon).", "Together these used 39 vCPU-minutes."]}}